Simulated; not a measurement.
{"formula": "BaCa2MgSi2O8", "space_group": "P-3", "property": "electric field gradients and quadrupole couplings", "method": {"name": "r²SCAN", "program": "dft", "known_error": "In our tests on 74 crystals, 83 quadrupole couplings of various elements lay typically 10% from the measured ones, and within 25% four times in five, though small ones can be far off."}, "notes": ["The gradients are for atoms at rest. Vzz is the tensor's principal value of largest size. A coupling is the size of eQVzz/h, for the isotope's tabulated quadrupole moment Q (Stone, IAEA, INDC(NDS)-0833, 2021). A site's number counts its element's sites in the structure's order.", "The remaining notes are on the crystal's structure and ground state.", "The gap in r²SCAN is typically 20 to 30% too narrow, by our tests."], "caution": "The crystal's structure or ground state is in some doubt; see the notes after the results.", "values": {"sites": {"Ba": {"Vzz_1e21_V_per_m2": -11.7, "asymmetry": 0.0, "isotope": "137Ba", "quadrupole_coupling_size_MHz": 66.5, "highest_NQR_line_MHz": 33.3}, "Ca": {"Vzz_1e21_V_per_m2": -0.99, "asymmetry": 0.0, "isotope": "43Ca", "quadrupole_coupling_size_MHz": 0.975, "highest_NQR_line_MHz": 0.209}, "Mg": {"Vzz_1e21_V_per_m2": 0.153, "asymmetry": 0.0, "Vzz_axis": "along c", "isotope": "25Mg", "quadrupole_coupling_size_MHz": 0.736, "highest_NQR_line_MHz": 0.221}, "Si": {"Vzz_1e21_V_per_m2": -2.64, "asymmetry": 0.0}, "O1": {"Vzz_1e21_V_per_m2": 4.24, "asymmetry": 0.0, "isotope": "17O", "quadrupole_coupling_size_MHz": 2.62, "highest_NQR_line_MHz": 0.787}, "O2": {"Vzz_1e21_V_per_m2": 4.28, "asymmetry": 0.1, "isotope": "17O", "quadrupole_coupling_size_MHz": 2.65, "highest_NQR_line_MHz": 0.793}}}, "structure": {"cell": {"a": 5.426, "c": 6.8}, "sites": [["Ba", "1a", 0, 0, 0], ["Ca", "2d", "1/3", "2/3", 0.3407], ["Mg", "1b", 0, 0, 0.5], ["Si", "2d", "1/3", "2/3", 0.7727], ["O", "2d", "1/3", "2/3", 0.0084], ["O", "6g", 0.1163, 0.3544, 0.6752]], "relaxed_in": "r²SCAN", "starting_structure": "a measured one from the Crystallography Open Database"}, "ground_state": {"method": "r²SCAN", "program": "dft", "energy_above_hull_meV_per_atom": 0, "magnetic_order": "none"}, "notes_on_the_results": {"notes": ["The remaining notes are on the crystal's structure and ground state.", "Learned potentials relaxed some other structures of this formula and put them higher, and DFT didn't calculate them, so one may still be lower."]}, "run_times": {"this_property": ["r²SCAN single point with electric field gradients (14 atoms, 294 k-points): 11 s on 4 vCPUs (Intel Xeon)."]}}